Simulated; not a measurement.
{"material": "amorphous SiO₂/largely crystalline HfO₂ with an oxide layer of 75% Ba and 25% Ta", "family": "dipole layers between amorphous silica and largely crystalline hafnia", "design": {"dopant": "Ta", "codopant": "Ba", "share": 75}, "added_cations_1e14_per_cm2": {"Ba": 5.44, "Ta": 1.81}, "method": "Learned potentials made this structure. NEP89 quenched the two films, and PET-MAD relaxed them, and then, with every mass set to 25 u, melted the middle of the stack at 5000 K, held it at 3200 K for 4.5 ps, cooled it to 1400 K in 9 ps and then to 100 K, and relaxed it. r²SCAN at 500 eV (PAW, Γ point, dipole correction) then relaxed it for up to 12 steps, towards 0.12 eV/Å. Atoms tagged 0 stayed where the potentials put them, and those tagged 2 moved as one body. The undoped stacks' and crystalline oxides' values were calculated beforehand in the DFT code, with the same PAW files. A threshold shift is the vacuum step of a blank, which is the same stack with a layer of HfO₂, less this stack's.", "check_against_measurements": "This method missed its check: for six elements, differences between mean shifts were 0.32 V off, where 0.25 was allowed and predicting no change gives 0.44. That supports a large change's direction, and not its size. The other quantities are unchecked. No measured shift was compared for Ba.", "limits": "There is no silicon channel, gate metal or fixed charge, and the layer was put at the interface by hand. The potentials have no explicit long-range electrostatics. PET-MAD's energies favour large dipoles more than r²SCAN's do, so it probably exaggerates differences between layers. The slab's free faces can set its gap. The melt's height is fixed by an assumed volume for each oxide, which the added thickness mostly repeats.", "note": "This is one small glass. Its step scatters from glass to glass by 0.6 to 1.2 V, depending on the layer, so only the mean of many is a prediction. A state's shares are as the DFT code divides it among the atoms, and another division would give other shares.", "zero_of_the_shifts": "The blank only adds HfO₂ to HfO₂, which should shift nothing, yet its vacuum step lies 0.26 ± 0.05 V from that of the stack with no layer, for an unknown cause. So the zero of these shifts is unsure by about that much, and those from the blank were mostly more negative than the measured ones.", "threshold_shift_of_all_cells_V": {"mean": -1.09, "standard_error": 0.079, "cells": 127, "mean_from_the_stack_with_no_layer": -0.825}, "r2SCAN": {"vacuum_step_hafnia_less_silica_eV": 0.087, "slab_gap_eV": 3.831, "highest_filled_state_shares": {"O": 0.96, "Si": 0.0, "Hf": 0.04, "Ba": 0.0, "Ta": 0.0}, "lowest_empty_state_shares": {"O": 0.65, "Si": 0.16, "Hf": 0.0, "Ba": 0.17, "Ta": 0.01}, "threshold_shift_V": -2.473, "largest_force_left_eV_per_angstrom": 0.115, "dopants": {"Ba": {"effective_coordination_number": 4.86, "oxygen_bond_angstrom": 2.648, "share_of_its_oxygens_on_Si": 0.57, "share_of_its_oxygens_on_Hf": 0.43}, "Ta": {"effective_coordination_number": 4.74, "oxygen_bond_angstrom": 1.937, "share_of_its_oxygens_on_Si": 0.2, "share_of_its_oxygens_on_Hf": 0.6}}, "Si_O_Si_bridges": 43, "oxygens_on_one_Si": 10, "O_O_bonds": 0}, "structure_from_the_learned_potentials": {"cell_angstrom": [10.5, 10.5, 30.0], "elements": "O Si Si Si O O O Si O O O Si Si O Si O Si Si Si O Si O O Si O O O Si Si O O O O O Si O O Si O O Si O O O O Si O O Si O O O O Si O Si O O O Si Si O O Si O O O O O O O O Hf O O Hf O O O O Hf O O Hf Hf O Hf O O O Hf O Hf O O O O O Hf O Hf O O O Hf O O Hf O O Hf Hf O O Hf O O O O Hf Hf O O O O Hf O Hf O O Hf O O O Hf O O O Hf O Hf O O Hf Ba Ba Ba O O Ta O O O O O O Ba O O Ba O Ta Ba", "tags": "1110001111100100011011100101100111000101100000110010101100000111001000012121221112122112221111122121211122121111212222112211112222121122222211211111111111111111111", "positions_angstrom": [[6.202, 2.016, 10.474], [5.369, 3.267, 11.082], [6.748, 6.936, 9.24], [1.159, 3.825, 6.12], [6.919, 7.622, 6.136], [6.469, 1.469, 6.357], [0.15, 4.077, 10.009], [10.053, 2.801, 10.802], [2.995, 8.159, 17.224], [2.372, 1.612, 13.41], [3.821, 8.682, 11.056], [8.874, 3.632, 6.446], [10.361, 4.846, 8.621], [4.809, 0.64, 13.6], [3.841, 4.795, 5.924], [1.033, 4.197, 7.707], [7.846, 0.888, 7.035], [7.093, 0.644, 10.18], [3.197, 9.997, 10.315], [4.77, 3.497, 5.525], [7.86, 4.908, 11.18], [10.156, 1.305, 10.155], [3.484, 6.175, 15.324], [8.081, 8.376, 7.02], [1.217, 0.791, 8.357], [8.531, 3.357, 11.037], [1.856, 8.238, 7.538], [4.762, 9.544, 14.08], [0.475, 0.023, 9.531], [8.982, 2.022, 6.739], [10.392, 9.069, 8.99], [6.355, 4.423, 11.63], [6.151, 7.414, 10.69], [8.61, 5.824, 12.218], [2.26, 1.358, 7.254], [3.602, 4.779, 7.523], [3.718, 9.927, 8.748], [1.06, 2.601, 13.676], [2.317, 4.683, 5.332], [8.058, 0.339, 11.428], [3.781, 1.453, 12.64], [7.567, 8.204, 8.579], [1.594, 2.268, 6.106], [10.159, 4.002, 5.494], [4.715, 6.122, 5.602], [6.066, 3.047, 6.408], [4.525, 2.878, 12.429], [5.964, 9.945, 10.308], [0.318, 7.854, 8.013], [0.245, 6.421, 8.787], [1.592, 9.949, 10.57], [8.157, 9.908, 6.479], [1.131, 6.279, 16.51], [4.162, 3.597, 8.466], [0.244, 2.706, 12.246], [5.434, 8.746, 11.248], [7.372, 3.883, 5.884], [3.384, 2.216, 8.067], [7.768, 0.681, 8.62], [3.17, 9.232, 7.371], [5.41, 7.195, 6.612], [4.256, 3.86, 10.045], [7.657, 5.671, 9.717], [2.787, 6.644, 16.692], [5.585, 6.609, 8.127], [2.811, 0.039, 6.478], [3.646, 0.816, 11.151], [9.612, 7.793, 6.892], [8.996, 4.578, 7.768], [4.389, 8.449, 6.68], [5.712, 3.369, 7.98], [5.735, 8.832, 12.868], [4.286, 10.469, 24.24], [6.687, 6.914, 19.081], [5.758, 10.47, 22.855], [5.079, 10.314, 20.35], [2.993, 8.726, 24.612], [8.278, 6.968, 22.66], [7.481, 1.352, 16.991], [9.36, 8.725, 20.87], [2.603, 1.705, 19.236], [8.281, 3.469, 22.662], [4.194, 5.328, 20.697], [4.286, 3.469, 24.242], [6.87, 5.222, 23.146], [6.559, 8.734, 21.015], [2.586, 5.067, 19.561], [5.753, 6.97, 22.852], [0.187, 1.719, 24.663], [0.186, 8.72, 24.665], [7.842, 1.708, 19.22], [1.564, 6.867, 19.298], [10.372, 3.443, 20.63], [1.328, 1.762, 21.016], [4.197, 1.618, 20.676], [3.032, 10.47, 22.654], [5.434, 8.718, 24.668], [1.337, 8.787, 20.971], [9.538, 3.469, 24.243], [9.307, 1.743, 20.778], [1.619, 5.224, 23.141], [6.555, 3.57, 18.902], [8.893, 5.566, 17.145], [1.248, 3.542, 19.133], [1.623, 1.721, 23.139], [0.502, 6.972, 22.85], [9.28, 7.16, 18.956], [6.873, 1.719, 23.148], [6.65, 1.741, 20.882], [3.667, 10.45, 18.879], [7.939, 8.727, 19.384], [0.028, 7.007, 20.63], [5.758, 3.47, 22.855], [6.659, 5.15, 21.021], [1.622, 8.722, 23.138], [0.507, 10.471, 22.849], [0.184, 5.221, 24.665], [5.431, 5.221, 24.668], [3.368, 5.6, 17.79], [5.319, 3.436, 20.52], [9.536, 6.97, 24.242], [8.284, 10.463, 22.662], [3.833, 3.423, 19.091], [2.498, 1.976, 17.185], [8.15, 10.21, 14.786], [10.406, 0.018, 20.622], [3.03, 3.472, 22.658], [9.54, 10.467, 24.241], [8.244, 5.222, 24.616], [8.247, 1.722, 24.617], [2.324, 8.838, 19.053], [2.99, 5.226, 24.612], [6.459, 10.288, 18.885], [9.084, 3.335, 18.876], [6.871, 8.72, 23.145], [3.026, 6.979, 22.656], [0.505, 3.472, 22.85], [2.994, 1.722, 24.611], [4.283, 6.971, 24.24], [5.434, 1.719, 24.668], [5.46, 6.915, 20.659], [4.103, 8.378, 20.184], [8.244, 8.719, 24.618], [8.035, 5.232, 19.013], [1.784, 6.482, 13.664], [4.327, 3.564, 16.544], [8.501, 8.293, 12.875], [8.112, 8.647, 17.173], [0.473, 8.674, 17.531], [7.244, 10.111, 16.353], [1.506, 4.021, 14.227], [1.249, 5.182, 21.126], [0.058, 1.825, 14.673], [9.853, 7.704, 15.017], [3.282, 9.018, 14.14], [5.583, 9.603, 15.505], [8.138, 1.88, 13.459], [1.194, 0.108, 19.066], [9.357, 5.248, 20.547], [0.199, 3.623, 16.723], [8.971, 10.486, 19.093], [9.929, 7.315, 16.838], [1.718, 10.347, 15.887]]}, "structure_after_r2SCAN": {"cell_angstrom": [10.5, 10.5, 30.0], "elements": "O Si Si Si O O O Si O O O Si Si O Si O Si Si Si O Si O O Si O O O Si Si O O O O O Si O O Si O O Si O O O O Si O O Si O O O O Si O Si O O O Si Si O O Si O O O O O O O O Hf O O Hf O O O O Hf O O Hf Hf O Hf O O O Hf O Hf O O O O O Hf O Hf O O O Hf O O Hf O O Hf Hf O O Hf O O O O Hf Hf O O O O Hf O Hf O O Hf O O O Hf O O O Hf O Hf O O Hf Ba Ba Ba O O Ta O O O O O O Ba O O Ba O Ta Ba", "tags": "1110001111100100011011100101100111000101100000110010101100000111001000012121221112122112221111122121211122121111212222112211112222121122222211211111111111111111111", "positions_angstrom": [[6.139, 1.994, 10.397], [5.349, 3.236, 11.062], [6.752, 6.927, 9.232], [1.159, 3.825, 6.12], [6.919, 7.622, 6.136], [6.469, 1.469, 6.357], [0.117, 4.028, 9.98], [9.95, 2.742, 10.72], [3.341, 7.87, 16.853], [2.333, 1.51, 13.221], [3.814, 8.616, 10.984], [8.874, 3.632, 6.446], [10.361, 4.846, 8.621], [4.805, 0.616, 13.635], [3.841, 4.795, 5.924], [1.033, 4.197, 7.707], [7.846, 0.888, 7.035], [7.072, 0.64, 10.173], [3.202, 9.966, 10.308], [4.77, 3.497, 5.525], [7.827, 4.858, 11.122], [10.07, 1.264, 10.048], [3.748, 6.098, 14.79], [8.081, 8.376, 7.02], [1.217, 0.791, 8.357], [8.444, 3.311, 10.9], [1.856, 8.238, 7.538], [4.758, 9.485, 14.036], [0.464, 0.023, 9.515], [8.982, 2.022, 6.739], [10.392, 9.069, 8.99], [6.314, 4.419, 11.571], [6.148, 7.38, 10.673], [8.623, 5.726, 12.154], [2.26, 1.358, 7.254], [3.602, 4.779, 7.523], [3.718, 9.927, 8.748], [1.072, 2.548, 13.479], [2.317, 4.683, 5.332], [8.034, 0.376, 11.417], [3.808, 1.388, 12.613], [7.567, 8.204, 8.579], [1.594, 2.268, 6.106], [10.159, 4.002, 5.494], [4.715, 6.122, 5.602], [6.066, 3.047, 6.408], [4.542, 2.82, 12.414], [5.981, 9.903, 10.262], [0.318, 7.854, 8.013], [0.245, 6.421, 8.787], [1.596, 9.983, 10.556], [8.157, 9.908, 6.479], [1.371, 6.229, 15.954], [4.162, 3.597, 8.466], [0.108, 2.545, 12.152], [5.427, 8.721, 11.206], [7.372, 3.883, 5.884], [3.384, 2.216, 8.067], [7.768, 0.681, 8.62], [3.17, 9.232, 7.371], [5.41, 7.195, 6.612], [4.216, 3.852, 10.044], [7.652, 5.654, 9.667], [3.038, 6.438, 16.174], [5.585, 6.609, 8.127], [2.811, 0.039, 6.478], [3.738, 0.744, 11.127], [9.612, 7.793, 6.892], [8.996, 4.578, 7.768], [4.389, 8.449, 6.68], [5.712, 3.369, 7.98], [5.718, 8.822, 12.807], [4.748, 10.26, 23.78], [7.029, 6.717, 18.649], [6.221, 10.261, 22.395], [5.446, 10.093, 19.913], [3.456, 8.517, 24.152], [8.741, 6.759, 22.201], [7.632, 1.234, 16.637], [9.773, 8.536, 20.418], [2.983, 1.5, 18.806], [8.744, 3.26, 22.202], [4.606, 5.144, 20.182], [4.749, 3.26, 23.783], [7.333, 5.013, 22.687], [6.961, 8.552, 20.57], [2.962, 4.856, 19.099], [6.216, 6.761, 22.393], [0.65, 1.51, 24.203], [0.649, 8.512, 24.206], [8.257, 1.6, 18.76], [1.941, 6.643, 18.876], [10.774, 3.253, 20.247], [1.738, 1.525, 20.584], [4.609, 1.408, 20.228], [3.495, 10.261, 22.194], [5.896, 8.509, 24.208], [1.744, 8.591, 20.519], [10.001, 3.26, 23.783], [9.717, 1.558, 20.32], [2.082, 5.015, 22.681], [6.922, 3.405, 18.461], [9.18, 5.448, 16.692], [1.646, 3.312, 18.758], [2.086, 1.512, 22.68], [0.965, 6.764, 22.39], [9.611, 6.914, 18.573], [7.336, 1.51, 22.688], [7.057, 1.515, 20.387], [4.03, 10.234, 18.466], [8.325, 8.506, 18.968], [0.425, 6.802, 20.209], [6.221, 3.261, 22.396], [7.084, 4.954, 20.565], [2.085, 8.513, 22.679], [0.97, 10.262, 22.39], [0.647, 5.012, 24.206], [5.894, 5.012, 24.209], [3.419, 5.197, 17.168], [5.705, 3.232, 20.086], [9.998, 6.761, 23.783], [8.747, 10.254, 22.202], [4.228, 3.217, 18.664], [2.87, 1.794, 16.781], [8.102, 10.037, 14.581], [10.792, -0.173, 20.176], [3.493, 3.263, 22.199], [10.003, 10.258, 23.782], [8.707, 5.013, 24.156], [8.71, 1.513, 24.158], [2.692, 8.623, 18.614], [3.453, 5.017, 24.152], [6.746, 9.918, 18.33], [9.474, 3.197, 18.448], [7.334, 8.511, 22.686], [3.489, 6.77, 22.197], [0.968, 3.263, 22.39], [3.457, 1.514, 24.152], [4.746, 6.763, 23.781], [5.897, 1.51, 24.209], [5.837, 6.727, 20.244], [4.486, 8.171, 19.76], [8.707, 8.51, 24.159], [8.396, 5.062, 18.641], [1.923, 6.5, 13.267], [4.79, 3.289, 16.179], [8.48, 8.222, 12.767], [8.395, 8.437, 16.779], [0.749, 8.441, 17.246], [7.29, 9.913, 16.232], [1.561, 4.0, 13.838], [1.673, 4.973, 20.684], [0.142, 1.827, 14.586], [10.128, 7.762, 14.636], [3.262, 9.01, 13.985], [5.596, 9.447, 15.438], [8.218, 1.805, 13.587], [1.549, -0.076, 18.587], [9.766, 5.045, 20.148], [0.678, 3.673, 16.404], [9.281, 10.312, 18.65], [10.165, 7.198, 16.418], [1.655, 10.289, 15.653]]}, "run_times": ["melt and quench of 2 cells with the learned potential PET-MAD, 64 runs (163 atoms): 2,052 to 5,131 s each on 4 vCPUs (AMD EPYC, Intel Xeon).", "r²SCAN relaxation, 128 runs (163 atoms): 124 to 1,197 s each on 16 vCPUs (AMD EPYC, Intel Xeon).", "HSE06 single point, 4 runs (163 atoms): 412 to 1,347 s each on 16 vCPUs (AMD EPYC, Intel Xeon)."]}